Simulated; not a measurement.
{"property": "adsorption energy", "adsorbate": "SiH2Cl2", "adsorbate_name": "dichlorosilane", "adsorbate_formula": "H2Cl2Si", "surface": "bare wurtzite ZnO(10-10)", "series": ["Adsorption of the chlorosilanes on bare wurtzite ZnO(10-10), changing the number of Cl", "Adsorption of the disubstituted silanes, SiH2X2, on bare wurtzite ZnO(10-10), changing the group X", "Adsorption of SiH2Cl2 on the bare nonpolar faces of hexagonal semiconductors, changing the compound", "Adsorption of SiH2Cl2 on bare oxides, changing the oxide", "Adsorption of SiH2Cl2 on wurtzite ZnO(10-10), changing how the surface is ended"], "definition": "The energy of the slab with one adsorbate, less those of the relaxed clean slab and the free adsorbate, so that a negative one means binding. It has no zero-point, thermal or spin–orbit term.", "method": "Plane-wave PAW DFT, with a dipole correction and Gaussian smearing of 0.01 eV, extrapolated to none. r²SCAN+rVV10 relaxed the slabs at a cutoff of 570 eV with the Γ point. rev-vdW-DF2, RPBE-D3, HSE06-D3 and ωB97M-V are self-consistent single points on those structures, at 510 eV (570 for ωB97M-V). D3 is the dftd3 library's, with zero damping for RPBE and Becke–Johnson damping for HSE06. The free adsorbate is in a box, at Γ. The DFT code's cutoffs are the middle of a smooth edge, and its single points have its search for lower electronic states. The slab's runs have no spin, and that with the adsorbate was tested for a magnetic state.", "slab": "The slab was cut from the bulk crystal, with 4 bilayers, of which the lowest 2 are held. Its back is bare and relaxed. Its cell has 64 Zn and 64 O, and one adsorbate on one side, which is 0.75 per nm².", "search": "The learned potential PET-MAD with D3 proposed poses from 80 starts and 48 further moves. DFT took a few steps in 15 trials, and went on to relax 3. The search was for the whole molecule, and didn't look for its reactions, whose products may lie much lower. Starts were put in contact, so a barrier may lie between the gas and a structure here.", "known_errors": "Against 25 measured energies of small molecules on bare MgO, TiO₂ and ZnO, r²SCAN+rVV10 passed our check. It missed them by 0.12 eV on average (20% of their mean), always binding too strongly, and changes between like cases by 0.08 eV (23%). The other methods' errors in the energies were 9% in rev-vdW-DF2, 17% in RPBE-D3, 24% in HSE06-D3 and 19% in ωB97M-V. None of those adsorbates had Cl or Si, so this case counts as unchecked. In 76 adsorptions of molecules on silicon and, less often, its oxide and nitride, mostly weak ones, the mean differences from our values corrected to CCSD(T) were 8% (0.05 eV) for r²SCAN+rVV10, 10% for rev-vdW-DF2, 12% for ωB97M-V, 15% for RPBE-D3 and 17% for HSE06-D3. In 70 random cases, two searches that were at least as thorough as this one differed by over 0.05 eV in five (by up to 1.2 eV, or about 50%), and in a sixth only one of them found a minimum with the molecule whole. So a lower structure is missed in a few per cent or more. In 25 cases, 1.3 to 2 times the area moved the energy by 0.02 eV on average (1%), and 0.19 at most. In 27 cases on nine crystalline faces, a slab half as thick again moved it by 0.01 eV on average (1%) and 0.08 at most, but on rutile TiO₂(110) the thickness moved it by up to 0.3 eV (12%).", "doubts": ["Some of these results are doubtful; see the notes after them."], "adsorption_energy_eV": {"r²SCAN+rVV10": -2.71, "rev-vdW-DF2": -2.39, "RPBE-D3": -2.41, "HSE06-D3": -2.89, "ωB97M-V": -2.82}, "agreement": "The 5 functionals agree on the sign. They span 0.50 eV, or 18% of r²SCAN+rVV10's value.", "in_r²SCAN+rVV10": {"geometry": {"about": "A bond here is a distance within 0.4 Å of the sum of two covalent radii, or 0.3 Å with H.", "binding": "Its Si is bonded to 1 O of the surface; 2 of its Cl are each bonded to 1 Zn of the surface. Within the slab 1 Zn–O bond opened and 1 Zn–O bond formed.", "bonds_to_the_surface": {"adsorbate Si (which had bonds to 2 Cl and 2 H) to surface O (which had bonds to 3 Zn)": {"ang": [1.62], "bond_index_ICOBI": [0.88]}, "adsorbate Cl (which had bonds to 1 Si) to surface Zn (which had bonds to 3 O)": {"ang": [2.19, 2.29], "bond_index_ICOBI": [0.33, 0.24]}}, "height_of_its_lowest_Si_over_the_outermost_O_ang": 1.82, "its_most_changed_bonds_free_and_adsorbed_ang": {"Si–Cl": [[2.04, 2.56], [2.04, 2.328]], "Si–H": [[1.473, 1.464], [1.473, 1.465]]}, "largest_move_in_the_slab_but_for_H_ang": {"Zn": 1.18}, "shortest_distance_to_its_periodic_images_ang": 5.55}, "parts_of_the_energy_eV": {"straining_the_slab": 2.59, "straining_the_adsorbate": 3.85, "between_its_periodic_images_without_the_slab": -0.01, "joining_the_two_in_those_shapes": -9.14}, "rVV10's_term_within_the_whole_eV": -0.33, "bader_charges_e": {"net_on_the_adsorbate's_atoms": 0.22, "at_its_closest_bonds_before_and_after": {"adsorbate Si (which had bonds to 2 Cl and 2 H)": [2.91, 2.92], "surface O (which had bonds to 3 Zn)": [-1.25, -1.53], "adsorbate Cl (which had bonds to 1 Si)": [-0.78, -0.65], "surface Zn (which had bonds to 3 O)": [1.25, 1.28]}}, "dipole_of_the_free_adsorbate_debye": 1.12, "shift_of_the_vacuum_level_on_adsorption_eV": 0.3, "vibrations": {"about": "Harmonic and unscaled. The slab is fixed but for atoms bonded to the adsorbate (unless 6.5 or more times as heavy as their partner), so some modes are partly the slab's. The zero-point change is with all of it fixed. The adsorbed list has only modes with over 12% of their kinetic energy on the adsorbate, so it may lack the Si–O stretching against the surface, in which mostly the slab's lighter atom moves. Modes against the surface are rough, and those under 100 cm⁻¹ aren't listed.", "free_per_cm": [2277, 2264, 956, 874, 713, 596, 584, 522, 186], "adsorbed_per_cm": [2324, 2284, 924, 897, 865, 859, 669, 388, 346, 334, 278, 242, 228, 216, 177, 160, 130, 119], "change_of_zero_point_energy_on_adsorption_eV": 0.04}, "other_relaxed_structures": [{"binding": "Its Si is bonded to 1 O of the surface; 1 of its Cl is bonded to 1 Zn of the surface; 1 of its H is bonded to 1 Zn of the surface.", "closest_bonds": ["adsorbate Si (which had bonds to 2 Cl and 2 H) to surface O (which had bonds to 3 Zn), 1.65 Å", "adsorbate Cl (which had bonds to 1 Si) to surface Zn (which had bonds to 3 O), 2.31 Å"], "energy_from_the_same_zero_eV": -2.15}, {"binding": "It is split into ClH2Si (bonded to the surface's O and Zn) and Cl (bonded to the surface's Zn). Within the adsorbate 1 Si–Cl bond opened.", "energy_from_the_same_zero_eV": -2.71}], "structure": {"about": "In Å, from the slab's nearest atom, with z along the outward normal.", "cell_ang": [[12.903, 0.0, 0.0], [0.0, 10.392, 0.0], [0.0, 0.0, 30.0]], "adsorbate": ["Si -0.01 0.13 1.62", "H -1.30 0.08 2.30", "H 1.28 0.01 2.31", "Cl 0.05 2.45 1.86", "Cl -0.07 -2.40 2.01"], "nearest_atoms_of_the_slab": ["O 0.00 0.00 0.00", "Zn 0.00 -3.08 -0.08", "Zn 0.00 3.31 -0.27", "O -3.19 -0.17 -0.21", "Zn -1.61 0.47 -1.07", "Zn 1.61 0.47 -1.07", "O 3.19 -0.17 -0.21", "O 1.55 2.44 -1.17", "O -1.55 2.44 -1.16", "O -1.62 -2.85 -1.17", "O 0.00 5.23 -0.37", "O 1.62 -2.85 -1.16"]}}, "orbital_levels_from_the_vacuum_eV": {"about": "A thin slab's edges differ from a thick crystal's, and may be those of either face. An empty level within 1.2 eV of the vacuum is left out.", "r²SCAN+rVV10": {"clean_slab_over_the_whole_zone": {"highest_filled": -5.9, "lowest_empty": -4.64}, "free_adsorbate": {"highest_filled": -8.08}, "with_the_adsorbate_on_the_mesh": {"highest_filled": -6.21, "lowest_empty": -4.9, "shares_of_those_on_the_adsorbate": [0.0, 0.01]}}, "HSE06": {"clean_slab_over_the_whole_zone": {"highest_filled": -6.7, "lowest_empty": -4.16}, "free_adsorbate": {"highest_filled": -8.72}, "with_the_adsorbate_on_the_mesh": {"highest_filled": -7.06, "lowest_empty": -4.46, "shares_of_those_on_the_adsorbate": [0.0, 0.01]}}}, "notes_on_the_results": {"doubts": ["It counts as whole, but has 1 Si–Cl bond stretched by over 18%, and so has gone part of the way to a reaction."]}, "runs_below": "They are those on the slab with its adsorbate, and any that ran out of memory. The references' had like inputs, and are left out with their warnings. The first steps were stopped after six on purpose, which the DFT code can call a failure.", "run_times": ["search for poses with the learned potential PET-MAD-S 1.6.0 and D3 (133 atoms): 769 s on 16 vCPUs (AMD EPYC).", "r²SCAN+rVV10 first steps from several poses in the DFT code, 4 runs (133 atoms): 310 to 773 s each on 8 vCPUs (AMD EPYC, Intel Xeon).", "r²SCAN+rVV10 relaxation, 3 runs (133 atoms): 31 to 254 s each on 8 vCPUs (AMD EPYC).", "r²SCAN+rVV10 forces at displaced structures, for vibrations, in the DFT code (133 atoms): 1,504 s on 8 vCPUs (AMD EPYC).", "r²SCAN+rVV10 single point, 3 runs (133 atoms): 100 to 250 s each on 8 vCPUs (AMD EPYC, Intel Xeon).", "rev-vdW-DF2 and RPBE single points (133 atoms): 68 s on 8 vCPUs (Intel Xeon).", "HSE06 single point (133 atoms): 398 s on 8 vCPUs (AMD EPYC).", "run in the DFT code that needed more memory: 535 s on 8 vCPUs (AMD EPYC).", "ωB97M-V single point (133 atoms): 1,787 s on 16 vCPUs (Intel Xeon)."]}